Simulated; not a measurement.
{"formula": "Y4RuGe8", "space_group": "Pmm2", "property": "orbital make-up of the electronic states", "method": {"name": "r²SCAN, with Löwdin's projections of the states", "program": "our DFT code", "known_error": "In our tests on 61 crystals, our DFT code and VASP agreed within 0.05 eV on a centre and 1 point on a share nine times in ten, but another choice of orbitals often changes a share by 10 to 60% of itself, and typically moves a centre by 0.1 eV, or by 0.3 for an early metal's d and 0.7 for a metal's p."}, "notes": ["Our DFT code projects the states on free atoms' orbitals, made orthogonal by Löwdin's method, and our own script averages over energy, so counts and shares are approximate.", "A shell's centre is the mean energy of the middle 80% of its filled states, over all its element's atoms, and its marks are the means around their 10% and 90% points. Its count includes its share of the bonds, so a formally empty shell has one too.", "Energies are from the Fermi level, and states are counted down to −12 eV, or −17 for Y 4d, Ge 4s and Ge 4p. A shell may have gaps between its marks, so its centre is a mean and needn't be a level. Weight in a distant band can pull a mark far out, and the centre too.", "Densities of states are of both spins, and are converged to about 5%, except beside narrow peaks and in dips. Those at the Fermi level are averaged over about 0.1 eV, so beside a steep edge they take in its tail.", "The rest of the states lies in shells that aren't named, such as most elements' outer s, or in no orbital, as between the atoms. Most metals' empty p shells aren't projected on, so their neighbours' counts and shares take in part of that weight.", "The d shell of Y is wide enough to take in part of the neighbours' states, so its weight in the filled states and at the Fermi level can be too high."], "structure": {"cell": {"a": 3.971, "b": 4.147, "c": 16.412}, "sites": [["Y", "1a", 0, 0, 0], ["Y", "1b", 0, 0.5, 0.4899], ["Y", "1c", 0.5, 0, 0.2064], ["Y", "1d", 0.5, 0.5, 0.7008], ["Ru", "1a", 0, 0, 0.7874], ["Ge", "1a", 0, 0, 0.3516], ["Ge", "1a", 0, 0, 0.6395], ["Ge", "1b", 0, 0.5, 0.153], ["Ge", "1b", 0, 0.5, 0.8653], ["Ge", "1c", 0.5, 0, 0.5425], ["Ge", "1c", 0.5, 0, 0.8678], ["Ge", "1d", 0.5, 0.5, 0.0533], ["Ge", "1d", 0.5, 0.5, 0.3452]], "relaxed_in": "r²SCAN", "starting_structure": "a calculated one from the Alexandria database"}, "values": {"filled_shells": {"Y 4d": {"electrons_per_atom": 2.1, "centre_eV": -2.45, "lower_mark_eV": -8.2, "upper_mark_eV": -0.4}, "Ru 4d": {"electrons_per_atom": 7.5, "centre_eV": -2.57, "lower_mark_eV": -5.3, "upper_mark_eV": -0.5}, "Ge 4s": {"electrons_per_atom": 1.4, "centre_eV": -8.41, "lower_mark_eV": -10.8, "upper_mark_eV": -4.0}, "Ge 4p": {"electrons_per_atom": 2.7, "centre_eV": -2.77, "lower_mark_eV": -7.0, "upper_mark_eV": -0.6}}, "states_at_the_fermi_level_per_eV_per_atom": 0.5, "mean_states_per_eV_per_atom_in_ranges_from_the_fermi_level": {"−1.5 to 0 eV": 0.6, "−0.3 to 0 eV": 0.55, "0 to 0.3 eV": 0.4, "0 to 1.5 eV": 0.33}, "shares_at_the_fermi_level_percent": {"Ge 4p": 43, "Y 4d": 31, "Ru 4d": 20, "Ge 4s": 3, "the rest": 3}, "states_at_the_fermi_level_per_eV_per_atom_of_its_element": {"Y 4d": 0.5, "Ru 4d": 1.29, "Ge 4s": 0.024, "Ge 4p": 0.34}}, "ground_state": {"method": "r²SCAN", "program": "our DFT code", "energy_above_hull_meV_per_atom": 72, "magnetic_order": "none"}, "notes_on_the_results": {"notes": ["Within 1.5 eV of the Fermi level the density of states, per eV and atom and averaged over about 0.1 eV, is highest (0.69) at the lower end of that range. Within 1.5 eV of the Fermi level it is lowest (0.23) at +1.15 eV."]}, "run_times": {"this_property": ["Our DFT code, r²SCAN single point with density of states (13 atoms, 243 k-points, 1,088-point k-mesh for the density of states): 68 s on 16 vCPUs (AMD EPYC)."]}}